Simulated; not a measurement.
{"formula": "C15H10AgN5O4", "space_group": "P2_1", "property": "orbital make-up of the electronic states", "method": {"name": "r²SCAN+rVV10, with Löwdin's projections of the states", "program": "our DFT code", "known_error": "In our tests on 61 crystals, our DFT code and VASP agreed within 0.05 eV on a centre and 1 point on a share nine times in ten, but another choice of orbitals often changes a share by 10 to 60% of itself, and typically moves a centre by 0.1 eV, or by 0.3 for an early metal's d and 0.7 for a metal's p."}, "notes": ["Our DFT code projects the states on free atoms' orbitals, made orthogonal by Löwdin's method, and our own script averages over energy, so counts and shares are approximate.", "A shell's centre is the mean energy of the middle 80% of its filled states, over all its element's atoms, and its marks are the means around their 10% and 90% points. Its count includes its share of the bonds, so a formally empty shell has one too.", "Energies are from the valence-band top, and states are counted down to −12 eV. A shell may have gaps between its marks, so its centre is a mean and needn't be a level. Weight in a distant band can pull a mark far out, and the centre too.", "The shares of the highest filled and the lowest empty state are means over any states that are degenerate with them. Those within 0.3 eV can differ, since a flatter band nearby can outweigh that state.", "The rest of the states lies in shells that aren't named, such as most elements' outer s, or in no orbital, as between the atoms. Most metals' empty p shells aren't projected on, so their neighbours' counts and shares take in part of that weight.", "The remaining notes are on the crystal's structure and ground state.", "r²SCAN+rVV10 puts Cu's and Ag's filled d levels too high, so such a compound's gap is typically 0.6 to 1.1 eV too narrow, and can close."], "caution": "Some of these results are doubtful; see the notes after them.", "values": {"filled_shells": {"Ag 4d": {"electrons_per_atom": 9.8, "centre_eV": -2.07, "lower_mark_eV": -4.3, "upper_mark_eV": -1.2}, "C 2p": {"electrons_per_atom": 2.6, "centre_eV": -5.27, "lower_mark_eV": -9.4, "upper_mark_eV": -1.5}, "O 2p": {"electrons_per_atom": 4.5, "centre_eV": -3.91, "lower_mark_eV": -9.0, "upper_mark_eV": -1.2}, "N 2p": {"electrons_per_atom": 3.2, "centre_eV": -5.76, "lower_mark_eV": -9.4, "upper_mark_eV": -1.6}, "H 1s": {"electrons_per_atom": 0.6, "centre_eV": -6.52, "lower_mark_eV": -10.1, "upper_mark_eV": -3.9}}, "shares_within_0.3_eV_of_the_valence_band_top_percent": {"C 2p": 61, "N 2p": 37, "O 2p": 1, "the rest": 1}, "shares_within_0.3_eV_of_the_conduction_band_bottom_percent": {"C 2p": 71, "N 2p": 18, "O 2p": 4, "Ag 4d": 1, "the rest": 6}, "shares_of_the_highest_filled_state_percent": {"C 2p": 64, "N 2p": 34, "O 2p": 1, "the rest": 1}, "shares_of_the_lowest_empty_state_percent": {"C 2p": 65, "N 2p": 19, "O 2p": 9, "Ag 4d": 1, "the rest": 7}}, "structure": {"cell": {"a": 3.624, "b": 11.996, "c": 16.718, "beta": 90.44}, "sites": [["Ag", "2a", 0.0961, 0.0052, 0.2356], ["C", "2a", 0.0532, 0.8131, 0.4241], ["C", "2a", 0.1113, 0.8579, 0.4994], ["C", "2a", 0.1315, 0.5025, 0.082], ["C", "2a", 0.1542, 0.7027, 0.4068], ["C", "2a", 0.1791, 0.5632, 0.2975], ["C", "2a", 0.1844, 0.4764, 0.1633], ["C", "2a", 0.2239, 0.4276, 0.0225], ["C", "2a", 0.2695, 0.7952, 0.5603], ["C", "2a", 0.3214, 0.6387, 0.4667], ["C", "2a", 0.3347, 0.3733, 0.1839], ["C", "2a", 0.3767, 0.3249, 0.0416], ["C", "2a", 0.3734, 0.6857, 0.5426], ["C", "2a", 0.4098, 0.696, 0.856], ["C", "2a", 0.4311, 0.2995, 0.1224], ["C", "2a", 0.4634, 0.1199, 0.3964], ["O", "2a", 0.3086, 0.8736, 0.1408], ["O", "2a", 0.345, 0.3336, 0.7562], ["O", "2a", 0.3431, 0.4898, 0.3343], ["O", "2a", 0.3743, 0.2209, 0.8582], ["N", "2a", 0.0778, 0.6641, 0.3303], ["N", "2a", 0.0785, 0.5567, 0.2183], ["N", "2a", 0.2843, 0.6109, 0.8374], ["N", "2a", 0.3332, 0.0667, 0.3459], ["N", "2a", 0.4701, 0.3089, 0.8251], ["H", "2a", 0.016, 0.5831, 0.0665], ["H", "2a", 0.0291, 0.943, 0.5115], ["H", "2a", 0.0576, 0.2199, 0.7056], ["H", "2a", 0.0577, 0.1232, 0.806], ["H", "2a", 0.0758, 0.3632, 0.6223], ["H", "2a", 0.1793, 0.4496, 0.9604], ["H", "2a", 0.3161, 0.8307, 0.619], ["H", "2a", 0.3787, 0.3516, 0.2458], ["H", "2a", 0.4114, 0.5549, 0.454], ["H", "2a", 0.4558, 0.2669, -0.0048]], "relaxed_in": "r²SCAN+rVV10", "starting_structure": "a measured one from the Crystallography Open Database"}, "ground_state": {"method": "r²SCAN+rVV10", "program": "our DFT code", "energy_above_hull_meV_per_atom": 354, "magnetic_order": "none"}, "notes_on_the_results": {"notes": ["What a shell has below the lowest energy that is counted, as in the 2s bands of N, O and F, is left out, so its count can be short. That limit may run through a band here, so the marks and centres of H 1s may depend on it."]}, "run_times": {"this_property": ["Our DFT code, r²SCAN+rVV10 single point with density of states (70 atoms, 63 k-points, 300-point k-mesh for the density of states): 5.5 min on 16 vCPUs (AMD EPYC)."]}}